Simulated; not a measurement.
{"material": "amorphous SiO₂/largely crystalline HfO₂ with an oxide layer of 50% Ba and 50% Sr", "family": "dipole layers between amorphous silica and largely crystalline hafnia", "design": {"dopant": "Ba", "codopant": "Sr", "share": 50}, "added_cations_1e14_per_cm2": {"Ba": 3.63, "Sr": 3.63}, "method": "Learned potentials made this structure. NEP89 quenched the two films, and PET-MAD relaxed them, and then, with every mass set to 25 u, melted the middle of the stack at 5000 K, held it at 3200 K for 4.5 ps, cooled it to 1400 K in 9 ps and then to 100 K, and relaxed it. r²SCAN at 500 eV (PAW, Γ point, dipole correction) then relaxed it for up to 12 steps, towards 0.12 eV/Å. Atoms tagged 0 stayed where the potentials put them, and those tagged 2 moved as one body. The undoped stacks' and crystalline oxides' values were calculated beforehand in the DFT code, with the same PAW files. A threshold shift is the vacuum step of a blank, which is the same stack with a layer of HfO₂, less this stack's.", "check_against_measurements": "This method missed its check: for six elements, differences between mean shifts were 0.32 V off, where 0.25 was allowed and predicting no change gives 0.44. That supports a large change's direction, and not its size. The other quantities are unchecked. No measured shift was compared for Ba. Measured with Sr alone, in other stacks: the most negative of five caps of unknown dose (Kirsch et al., Applied Physics Letters, 2008), whose shifts were 0.25 to 0.6 V in size (Sivasubramani et al., VLSI Symposium 2007).", "limits": "There is no silicon channel, gate metal or fixed charge, and the layer was put at the interface by hand. The potentials have no explicit long-range electrostatics. PET-MAD's energies favour large dipoles more than r²SCAN's do, so it probably exaggerates differences between layers. The slab's free faces can set its gap. The melt's height is fixed by an assumed volume for each oxide, which the added thickness mostly repeats.", "note": "This is one small glass. Its step scatters from glass to glass by 0.6 to 1.2 V, depending on the layer, so only the mean of many is a prediction. A state's shares are as the DFT code divides it among the atoms, and another division would give other shares.", "zero_of_the_shifts": "The blank only adds HfO₂ to HfO₂, which should shift nothing, yet its vacuum step lies 0.26 ± 0.05 V from that of the stack with no layer, for an unknown cause. So the zero of these shifts is unsure by about that much, and those from the blank were mostly more negative than the measured ones.", "threshold_shift_of_all_cells_V": {"mean": -1.174, "standard_error": 0.09, "cells": 127, "mean_from_the_stack_with_no_layer": -0.912}, "r2SCAN": {"vacuum_step_hafnia_less_silica_eV": -1.32, "slab_gap_eV": 3.867, "highest_filled_state_shares": {"O": 0.9, "Si": 0.04, "Hf": 0.0, "Ba": 0.05, "Sr": 0.0}, "lowest_empty_state_shares": {"O": 0.4, "Si": 0.0, "Hf": 0.58, "Ba": 0.0, "Sr": 0.02}, "threshold_shift_V": 0.322, "largest_force_left_eV_per_angstrom": 0.093, "dopants": {"Ba": {"effective_coordination_number": 6.1, "oxygen_bond_angstrom": 2.693, "share_of_its_oxygens_on_Si": 0.62, "share_of_its_oxygens_on_Hf": 0.54}, "Sr": {"effective_coordination_number": 6.03, "oxygen_bond_angstrom": 2.611, "share_of_its_oxygens_on_Si": 0.54, "share_of_its_oxygens_on_Hf": 0.65}}, "Si_O_Si_bridges": 38, "oxygens_on_one_Si": 20, "O_O_bonds": 0}, "structure_from_the_learned_potentials": {"cell_angstrom": [10.5, 10.5, 30.0], "elements": "O O Si Si Si Si O Si O O O Si O O O O O O O O Si Si Si Si O O O O O O O Si O O O O O O Si O Si O O O Si Si Si Si O O Si Si Si O O O Si O O O O O O Si Si Si O O O O O O Hf O O O Hf O Hf O O Hf Hf O Hf O O O O Hf O Hf Hf O O O O O O O O O O O O O O O O Hf O O Hf Hf O Hf O O O O Hf Hf Hf O Hf Hf Hf Hf O O O O O O Hf O O O O Hf Hf O O Hf Ba O Ba Sr O O O O O Sr Ba Ba Sr O O Sr", "tags": "0100001111100111010100100100001000100110110110111110111110110001001100001121112222212221222111221122212121111112122221121212122112112221121121211111111111111111", "positions_angstrom": [[1.488, 1.186, 7.194], [3.979, 1.151, 14.262], [5.208, 3.607, 6.538], [2.001, 6.512, 8.759], [0.108, 1.765, 7.888], [2.524, 10.424, 6.968], [1.499, 9.615, 13.497], [6.38, 2.884, 15.932], [1.213, 1.631, 14.296], [6.539, 1.81, 14.673], [3.73, 4.581, 13.453], [10.142, 4.735, 8.188], [2.964, 9.984, 8.487], [9.584, 8.498, 10.552], [3.892, 1.061, 10.572], [7.693, 3.592, 16.624], [0.076, 7.246, 5.394], [8.678, 1.303, 16.954], [6.92, 10.474, 6.406], [4.681, 7.758, 11.915], [5.449, 0.636, 6.74], [6.545, 5.991, 6.68], [0.476, 0.363, 13.566], [3.738, 6.014, 6.403], [5.057, 3.62, 8.154], [6.638, 3.943, 10.288], [7.717, 6.801, 5.924], [5.443, 2.107, 6.061], [2.614, 6.814, 5.57], [1.752, 9.341, 6.036], [2.624, 7.131, 10.165], [5.653, 4.68, 9.218], [9.348, 0.839, 7.379], [1.266, 7.563, 7.763], [4.685, 8.898, 9.709], [9.539, 5.99, 7.368], [3.376, 6.123, 7.988], [0.158, 0.979, 12.054], [10.376, 5.374, 14.77], [9.103, 8.836, 6.509], [6.043, 8.675, 12.43], [0.112, 1.723, 9.53], [10.342, 3.314, 7.408], [8.163, 5.376, 11.82], [3.928, 4.556, 15.051], [9.23, 7.217, 6.324], [5.449, 0.58, 14.382], [8.743, 2.776, 17.621], [4.863, 5.848, 10.205], [9.076, 4.522, 9.368], [9.662, 1.486, 10.868], [4.172, 0.146, 9.366], [4.269, 7.473, 10.306], [3.859, 6.123, 15.564], [0.351, 5.921, 13.353], [0.967, 5.903, 15.927], [8.268, 4.235, 10.731], [7.96, 9.428, 8.604], [8.48, 0.439, 10.62], [8.942, 2.868, 11.308], [6.523, 4.466, 6.112], [3.907, 4.44, 5.975], [3.986, 0.092, 6.221], [8.326, 9.363, 10.185], [1.427, 7.761, 6.146], [8.323, 10.082, 7.177], [2.821, 3.726, 15.928], [10.261, 3.786, 14.862], [5.176, 6.732, 6.213], [1.083, 5.178, 8.799], [6.45, 5.825, 8.33], [5.37, 0.556, 8.36], [7.604, 6.352, 20.442], [3.229, 8.102, 17.381], [7.48, 4.266, 22.783], [7.23, 0.325, 18.945], [2.61, 6.354, 17.24], [5.601, 2.098, 17.087], [7.48, 8.047, 24.162], [0.485, 6.8, 22.581], [3.98, 4.272, 22.793], [5.73, 5.382, 23.067], [3.978, 8.05, 24.168], [2.794, 2.906, 19.932], [5.73, 0.138, 23.075], [0.48, 4.271, 22.793], [9.23, 1.501, 24.555], [5.788, 5.481, 20.848], [2.229, 1.506, 24.562], [3.98, 2.802, 24.186], [5.73, 1.503, 24.553], [9.86, 10.252, 16.474], [5.685, 0.156, 17.624], [2.198, 5.356, 20.94], [2.23, 9.198, 24.599], [2.23, 3.95, 24.606], [9.057, 6.209, 15.362], [5.795, 10.143, 13.062], [9.226, 3.946, 24.604], [0.483, 9.525, 22.783], [3.972, 1.553, 22.599], [5.459, 10.03, 15.675], [2.228, 6.756, 24.546], [9.212, 0.49, 20.969], [7.478, 1.548, 22.597], [9.383, 5.37, 20.936], [1.675, 8.252, 20.376], [5.643, 0.311, 21.012], [7.072, 8.801, 11.179], [1.032, 2.765, 15.998], [10.289, 3.322, 17.616], [3.968, 6.801, 22.582], [7.207, 1.612, 20.459], [0.482, 8.048, 24.167], [5.732, 9.194, 24.594], [2.23, 0.144, 23.08], [7.48, 9.521, 22.776], [6.134, 8.726, 17.984], [3.82, 5.507, 18.615], [3.978, 9.525, 22.783], [0.306, 9.731, 20.372], [0.48, 2.801, 24.187], [4.013, 4.462, 20.238], [9.231, 6.751, 24.534], [0.572, 6.64, 20.418], [9.23, 5.382, 23.066], [2.23, 5.388, 23.071], [3.872, 1.284, 20.391], [5.422, 2.777, 20.275], [5.733, 3.948, 24.605], [1.007, 0.923, 16.788], [2.087, 0.34, 20.907], [5.728, 6.754, 24.533], [0.482, 1.553, 22.6], [7.48, 2.799, 24.183], [6.887, 8.127, 20.369], [8.321, 2.83, 19.23], [9.229, 9.191, 24.592], [4.045, 0.247, 18.678], [8.019, 8.88, 18.888], [9.231, 0.138, 23.076], [9.984, 9.811, 18.591], [7.478, 6.794, 22.579], [9.913, 7.095, 16.984], [2.395, 7.225, 13.334], [8.489, 8.67, 16.797], [2.801, 2.323, 12.333], [0.332, 2.953, 20.383], [0.785, 6.393, 18.425], [6.574, 7.645, 13.562], [9.543, 8.091, 20.48], [5.52, 4.166, 15.329], [9.673, 10.41, 14.425], [6.352, 7.409, 16.036], [9.194, 7.786, 12.856], [4.284, 8.199, 19.982], [5.949, 5.367, 12.593], [8.324, 6.748, 18.524], [0.553, 8.548, 16.288], [2.693, 10.009, 15.834]]}, "structure_after_r2SCAN": {"cell_angstrom": [10.5, 10.5, 30.0], "elements": "O O Si Si Si Si O Si O O O Si O O O O O O O O Si Si Si Si O O O O O O O Si O O O O O O Si O Si O O O Si Si Si Si O O Si Si Si O O O Si O O O O O O Si Si Si O O O O O O Hf O O O Hf O Hf O O Hf Hf O Hf O O O O Hf O Hf Hf O O O O O O O O O O O O O O O O Hf O O Hf Hf O Hf O O O O Hf Hf Hf O Hf Hf Hf Hf O O O O O O Hf O O O O Hf Hf O O Hf Ba O Ba Sr O O O O O Sr Ba Ba Sr O O Sr", "tags": "0100001111100111010100100100001000100110110110111110111110110001001100001121112222212221222111221122212121111112122221121212122112112221121121211111111111111111", "positions_angstrom": [[1.488, 1.186, 7.194], [3.907, 1.04, 14.068], [5.208, 3.607, 6.538], [2.001, 6.512, 8.759], [0.108, 1.765, 7.888], [2.524, 10.424, 6.968], [1.403, 9.396, 13.369], [6.294, 2.718, 15.808], [1.18, 1.381, 14.24], [6.48, 1.643, 14.568], [3.663, 4.471, 13.339], [10.142, 4.735, 8.188], [2.964, 9.984, 8.487], [9.609, 8.486, 10.521], [3.898, 1.081, 10.558], [7.605, 3.421, 16.496], [0.076, 7.246, 5.394], [8.562, 1.109, 16.823], [6.92, 10.474, 6.406], [4.678, 7.67, 11.894], [5.449, 0.636, 6.74], [6.545, 5.991, 6.68], [0.411, 0.166, 13.461], [3.738, 6.014, 6.403], [5.057, 3.62, 8.154], [6.635, 3.918, 10.269], [7.717, 6.801, 5.924], [5.443, 2.107, 6.061], [2.614, 6.814, 5.57], [1.752, 9.341, 6.036], [2.613, 7.106, 10.171], [5.653, 4.68, 9.218], [9.348, 0.839, 7.379], [1.266, 7.563, 7.763], [4.667, 8.889, 9.723], [9.539, 5.99, 7.368], [3.376, 6.123, 7.988], [0.122, 0.872, 11.991], [10.307, 5.145, 14.631], [9.103, 8.836, 6.509], [6.053, 8.559, 12.376], [0.09, 1.695, 9.523], [10.342, 3.314, 7.408], [8.152, 5.314, 11.812], [3.843, 4.372, 14.939], [9.23, 7.217, 6.324], [5.362, 0.454, 14.249], [8.632, 2.58, 17.49], [4.841, 5.815, 10.185], [9.078, 4.51, 9.367], [9.618, 1.422, 10.838], [4.172, 0.146, 9.366], [4.259, 7.451, 10.294], [3.764, 5.922, 15.494], [0.323, 5.704, 13.231], [0.868, 5.661, 15.817], [8.264, 4.184, 10.717], [7.96, 9.428, 8.604], [8.419, 0.394, 10.617], [8.922, 2.813, 11.284], [6.523, 4.466, 6.112], [3.907, 4.44, 5.975], [3.986, 0.092, 6.221], [8.324, 9.316, 10.175], [1.427, 7.761, 6.146], [8.323, 10.082, 7.177], [2.753, 3.487, 15.767], [10.195, 3.552, 14.714], [5.176, 6.732, 6.213], [1.083, 5.178, 8.799], [6.45, 5.825, 8.33], [5.37, 0.556, 8.36], [7.425, 6.207, 20.302], [3.129, 7.968, 17.215], [7.294, 4.158, 22.649], [7.068, 0.173, 18.813], [2.468, 6.232, 17.117], [5.487, 1.95, 16.957], [7.295, 7.939, 24.028], [0.3, 6.692, 22.446], [3.795, 4.164, 22.658], [5.546, 5.274, 22.932], [3.793, 7.942, 24.034], [2.62, 2.78, 19.788], [5.545, 0.03, 22.94], [0.295, 4.163, 22.658], [9.045, 1.393, 24.421], [5.606, 5.356, 20.721], [2.044, 1.398, 24.428], [3.795, 2.694, 24.052], [5.545, 1.395, 24.418], [9.758, 10.057, 16.355], [5.524, 0.013, 17.496], [2.006, 5.225, 20.807], [2.045, 9.09, 24.465], [2.045, 3.842, 24.471], [8.979, 5.975, 15.2], [5.793, 10.031, 12.962], [9.041, 3.838, 24.47], [0.298, 9.417, 22.648], [3.787, 1.445, 22.465], [5.298, 9.899, 15.539], [2.043, 6.648, 24.412], [9.019, 0.356, 20.831], [7.293, 1.44, 22.463], [9.209, 5.244, 20.803], [1.507, 8.124, 20.242], [5.466, 0.181, 20.876], [7.084, 8.675, 11.128], [0.949, 2.569, 15.892], [10.181, 3.118, 17.499], [3.783, 6.693, 22.448], [7.048, 1.458, 20.323], [0.297, 7.94, 24.033], [5.547, 9.086, 24.46], [2.045, 0.036, 22.946], [7.295, 9.413, 22.642], [5.999, 8.588, 17.839], [3.651, 5.388, 18.507], [3.793, 9.417, 22.648], [0.145, 9.606, 20.248], [0.295, 2.693, 24.053], [3.842, 4.327, 20.118], [9.046, 6.643, 24.4], [0.401, 6.518, 20.283], [9.045, 5.274, 22.932], [2.045, 5.28, 22.937], [3.7, 1.163, 20.248], [5.25, 2.647, 20.137], [5.548, 3.84, 24.471], [0.892, 0.725, 16.695], [1.924, 0.213, 20.777], [5.543, 6.646, 24.399], [0.297, 1.445, 22.466], [7.295, 2.691, 24.049], [6.728, 7.981, 20.212], [8.181, 2.656, 19.086], [9.044, 9.083, 24.458], [3.89, 0.118, 18.548], [7.876, 8.738, 18.747], [9.046, 0.03, 22.941], [9.833, 9.674, 18.467], [7.293, 6.686, 22.444], [9.76, 6.881, 16.843], [2.365, 7.023, 13.227], [8.373, 8.482, 16.669], [2.619, 2.285, 12.237], [0.166, 2.875, 20.232], [0.64, 6.255, 18.297], [6.574, 7.527, 13.508], [9.379, 7.967, 20.345], [5.444, 3.995, 15.184], [9.598, 10.222, 14.303], [6.187, 7.266, 15.934], [9.193, 7.637, 12.792], [4.122, 8.083, 19.849], [5.943, 5.242, 12.593], [8.17, 6.576, 18.389], [0.427, 8.327, 16.17], [2.597, 9.884, 15.672]]}, "run_times": ["melt and quench of 2 cells with the learned potential PET-MAD, 64 runs (160 atoms): 2,020 to 5,320 s each on 4 vCPUs (AMD EPYC, Intel Xeon).", "r²SCAN relaxation, 127 runs (160 atoms): 115 to 1,219 s each on 16 vCPUs (AMD EPYC, Intel Xeon).", "HSE06 single point, 4 runs (160 atoms): 393 to 486 s each on 16 vCPUs (AMD EPYC)."]}